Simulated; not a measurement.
{"formula": "Li2PbHfF8", "space_group": "I-4", "property": "orbital make-up of the electronic states", "method": {"name": "r²SCAN, with Löwdin's projections of the states", "program": "our DFT code", "known_error": "In our tests on 61 crystals, our DFT code and VASP agreed within 0.05 eV on a centre and 1 point on a share nine times in ten, but another choice of orbitals often changes a share by 10 to 60% of itself, and typically moves a centre by 0.1 eV, or by 0.3 for an early metal's d and 0.7 for a metal's p."}, "notes": ["Our DFT code projects the states on free atoms' orbitals, made orthogonal by Löwdin's method, and our own script averages over energy, so counts and shares are approximate.", "A shell's centre is the mean energy of the middle 80% of its filled states, over all its element's atoms, and its marks are the means around their 10% and 90% points. Its count includes its share of the bonds, so a formally empty shell has one too.", "What a shell has below the lowest energy that is counted, as in the 2s bands of N, O and F, is left out, so its count can be short.", "Energies are from the valence-band top, and states are counted down to −12 eV, or −17 for Pb 6s. A shell may have gaps between its marks, so its centre is a mean and needn't be a level. Weight in a distant band can pull a mark far out, and the centre too.", "The shares of the highest filled and the lowest empty state are means over any states that are degenerate with them. Those within 0.3 eV can differ, since a flatter band nearby can outweigh that state.", "The rest of the states lies in shells that aren't named, such as most elements' outer s, or in no orbital, as between the atoms. Most metals' empty p shells aren't projected on, so their neighbours' counts and shares take in part of that weight.", "These states are calculated without spin–orbit coupling, which would split Hf 5d and Pb 6p.", "The remaining notes are on the crystal's structure and ground state.", "The gap of a halide in r²SCAN is typically 25 to 35% too narrow, by our tests.", "With spin–orbit coupling a gap in r²SCAN is usually too narrow, so it needn't be nearer the real one than the gap without."], "structure": {"cell": {"a": 5.171, "c": 11.134}, "sites": [["Li", "2a", 0, 0, 0], ["Li", "2c", 0, 0.5, 0.25], ["Pb", "2b", 0, 0, 0.5], ["Hf", "2d", 0, 0.5, 0.75], ["F", "8g", 0.1259, 0.2836, 0.9062], ["F", "8g", 0.1866, 0.7885, 0.3104]], "relaxed_in": "r²SCAN", "starting_structure": "a calculated one, made by putting other elements into a structure from the Materials Project or the Crystallography Open Database and relaxing it with the learned potential PET-OMat"}, "values": {"filled_shells": {"Pb 6s": {"electrons_per_atom": 1.9, "centre_eV": -3.83, "lower_mark_eV": -6.3, "upper_mark_eV": -0.1}, "Pb 6p": {"electrons_per_atom": 0.6, "centre_eV": -3.55, "lower_mark_eV": -4.5, "upper_mark_eV": -2.1}, "Hf 5d": {"electrons_per_atom": 1.4, "centre_eV": -4.11, "lower_mark_eV": -4.7, "upper_mark_eV": -3.0}, "F 2p": {"electrons_per_atom": 5.6, "centre_eV": -2.85, "lower_mark_eV": -4.4, "upper_mark_eV": -1.6}}, "shares_within_0.3_eV_of_the_valence_band_top_percent": {"F 2p": 61, "Pb 6s": 36, "Hf 5d": 1, "the rest": 2}, "shares_within_0.3_eV_of_the_conduction_band_bottom_percent": {"Hf 5d": 52, "Pb 6p": 29, "F 2p": 10, "the rest": 9}, "shares_of_the_highest_filled_state_percent": {"F 2p": 64, "Pb 6s": 33, "Hf 5d": 1, "the rest": 1}, "shares_of_the_lowest_empty_state_percent": {"Hf 5d": 45, "Pb 6p": 42, "F 2p": 6, "the rest": 7}}, "ground_state": {"method": "r²SCAN", "program": "our DFT code", "energy_above_hull_meV_per_atom": 12, "magnetic_order": "none"}, "run_times": {"this_property": ["Our DFT code, r²SCAN single point with density of states (12 atoms, 6×6×6 k-mesh, 12×12×12 k-mesh for the density of states): 25 s on 16 vCPUs (Intel Xeon)."]}}